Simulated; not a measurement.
{"formula": "MgPdIn", "space_group": "I4mm", "property": "orbital make-up of the electronic states", "method": {"name": "r²SCAN, with Löwdin's projections of the states", "program": "our DFT code", "known_error": "In our tests on 61 crystals, our DFT code and VASP agreed within 0.05 eV on a centre and 1 point on a share nine times in ten, but another choice of orbitals often changes a share by 10 to 60% of itself, and typically moves a centre by 0.1 eV, or by 0.3 for an early metal's d and 0.7 for a metal's p."}, "notes": ["Our DFT code projects the states on free atoms' orbitals, made orthogonal by Löwdin's method, and our own script averages over energy, so counts and shares are approximate.", "A shell's centre is the mean energy of the middle 80% of its filled states, over all its element's atoms, and its marks are the means around their 10% and 90% points. Its count includes its share of the bonds, so a formally empty shell has one too.", "Energies are from the Fermi level, and states are counted down to −12 eV, or −17 for In 5s and In 5p. A shell may have gaps between its marks, so its centre is a mean and needn't be a level. Weight in a distant band can pull a mark far out, and the centre too.", "Densities of states are of both spins, and are converged to about 5%, except beside narrow peaks and in dips. Those at the Fermi level are averaged over about 0.1 eV, so beside a steep edge they take in its tail.", "The rest of the states lies in shells that aren't named, such as most elements' outer s, or in no orbital, as between the atoms. Most metals' empty p shells aren't projected on, so their neighbours' counts and shares take in part of that weight.", "These states are calculated without spin–orbit coupling, which would split In 5p."], "structure": {"cell": {"a": 3.408, "c": 9.309}, "sites": [["Mg", "2a", 0, 0, 0], ["Pd", "2a", 0, 0, 0.3537], ["In", "2a", 0, 0, 0.6891]], "relaxed_in": "r²SCAN", "starting_structure": "a calculated one from the Alexandria database"}, "values": {"filled_shells": {"Pd 4d": {"electrons_per_atom": 9.5, "centre_eV": -3.17, "lower_mark_eV": -4.4, "upper_mark_eV": -2.0}, "In 5s": {"electrons_per_atom": 1.3, "centre_eV": -5.81, "lower_mark_eV": -8.4, "upper_mark_eV": -1.1}, "In 5p": {"electrons_per_atom": 2.6, "centre_eV": -3.09, "lower_mark_eV": -6.6, "upper_mark_eV": -0.5}}, "states_at_the_fermi_level_per_eV_per_atom": 0.27, "mean_states_per_eV_per_atom_in_ranges_from_the_fermi_level": {"−1.5 to 0 eV": 0.43, "−0.3 to 0 eV": 0.31, "0 to 0.3 eV": 0.25, "0 to 1.5 eV": 0.19}, "shares_at_the_fermi_level_percent": {"In 5p": 53, "Pd 4d": 18, "In 5s": 11, "the rest": 19}, "states_at_the_fermi_level_per_eV_per_atom_of_its_element": {"Pd 4d": 0.14, "In 5s": 0.087, "In 5p": 0.43}}, "ground_state": {"method": "r²SCAN", "program": "our DFT code", "energy_above_hull_meV_per_atom": 16, "magnetic_order": "none"}, "notes_on_the_results": {"notes": ["Within 1.5 eV of the Fermi level the density of states, per eV and atom and averaged over about 0.1 eV, is highest (0.65) at −1.35 eV. Within 1.5 eV of the Fermi level it is lowest (0.14) at +0.70 eV."]}, "run_times": {"this_property": ["Our DFT code, r²SCAN single point with density of states (3 atoms, 11×11×11 k-mesh, 21×21×21 k-mesh for the density of states): 35 s on 4 vCPUs (AMD EPYC)."]}}